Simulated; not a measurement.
{"material": "amorphous Ga₄₁In₃₁Ge₁₅Sn₁₃ oxide", "nominal_atomic_percent": {"Ga": 15.53, "Ge": 5.68, "In": 11.74, "O": 62.12, "Sn": 4.92}, "how_its_cells_were_made": "The learned potential PET-MAD-S 1.6 cooled 6 melts of about 102 atoms (starting temperature 3200 to 3700 K) at 70 to 82 K/ps, with its pressure corrected to DFT's, to 45% of their starting temperature, and then to 300 K in a few ps. VASP, in r²SCAN+rVV10 without spin, then relaxed each glass's atoms and volume at 0 K. Springs kept the hot anions from pairing. So fast a quench leaves more disorder than a real glass has, and the composition may really crystallise or unmix.", "cell": "Number 1 of 6. One cell's values scatter about the glass's.", "atoms_in_the_cell": {"Ga": 16, "Ge": 6, "In": 12, "O": 64, "Sn": 5}, "structure": {"method": "A learned potential's quench, last relaxed in r²SCAN+rVV10 by our DFT code.", "cubic_cell_side_angstrom": 10.885, "positions_angstrom": {"Ga": [[3.03, 3.13, 3.61], [3.44, 8.72, 2.09], [5.85, 4.31, 4.09], [9.73, 5.84, 10.1], [6.89, 5.57, 10.26], [9.7, 4.9, 6.6], [4.59, 6.91, 4.92], [5.89, 8.67, 9.29], [2.36, 1.38, 8.56], [10.77, 8.63, 4.82], [7.09, 1.47, 5.54], [6.85, 2.24, 2.56], [4.27, 1.99, 5.87], [8.66, 0.26, 7.96], [4.73, 0.04, 3.65], [0.84, 7.14, 7.62]], "Ge": [[3.85, 6.74, 8.15], [10.62, 2.95, 8.85], [4.38, 4.05, 9.31], [5.46, 0.89, 8.74], [8.69, 7.9, 8.24], [1.71, 6.69, 3.64]], "In": [[10.28, 2.99, 4.1], [1.16, 10.75, 3.02], [1.47, 7.23, 10.81], [0.2, 10.44, 9.74], [9.66, 8.86, 1.31], [1.13, 4.04, 1.09], [1.71, 3.97, 6.24], [5.6, 9.43, 6.37], [9.69, 1.89, 1.09], [6.39, 8.03, 2.06], [7.18, 0.02, 0.34], [8.67, 5.36, 2.06]], "O": [[0.57, 5.59, 6.76], [8.43, 4.75, 0.06], [2.83, 6.24, 4.89], [5.02, 9.55, 2.45], [3.42, 7.54, 0.64], [5.12, 7.01, 9.3], [7.14, 4.02, 2.81], [2.04, 5.77, 2.09], [2.53, 2.63, 1.81], [1.57, 10.5, 8.21], [1.03, 8.41, 6.34], [0.01, 2.8, 10.59], [3.59, 4.99, 8.03], [4.28, 7.6, 6.71], [8.03, 6.89, 9.56], [2.3, 7.35, 8.75], [6.04, 6.14, 0.93], [7.07, 8.71, 7.82], [7.78, 9.72, 2.21], [3.6, 3.63, 5.55], [3.5, 1.35, 4.21], [10.06, 1.29, 8.64], [8.9, 8.73, 5.2], [5.17, 0.73, 10.55], [7.22, 0.66, 9.07], [8.49, 0.52, 6.18], [6.58, 8.97, 0.03], [5.26, 1.33, 2.25], [1.99, 8.41, 3.17], [10.13, 3.88, 2.18], [0.04, 6.9, 4.09], [7.66, 1.91, 0.96], [4.17, 2.32, 8.83], [9.62, 4.35, 8.48], [2.18, 0.98, 10.34], [0.7, 9.07, 0.34], [9.83, 6.88, 0.92], [4.38, 4.28, 2.94], [5.91, 2.62, 4.8], [10.44, 3.18, 6.13], [4.89, 10.07, 8.37], [10.83, 1.45, 2.74], [5.71, 1.3, 6.96], [8.77, 5.0, 4.99], [10.22, 9.62, 3.18], [2.82, 10.57, 1.87], [0.69, 5.38, 10.43], [3.85, 9.82, 5.24], [10.39, 7.26, 8.87], [7.89, 6.97, 3.06], [9.44, 9.54, 8.46], [1.38, 3.75, 4.12], [1.4, 2.97, 8.21], [6.37, 10.76, 4.71], [4.58, 7.08, 2.98], [9.46, 10.76, 0.25], [6.08, 4.24, 9.31], [5.97, 5.64, 5.27], [8.21, 1.49, 3.78], [6.2, 8.09, 4.91], [0.75, 10.51, 5.02], [2.93, 1.11, 6.81], [8.74, 6.71, 6.89], [3.61, 4.45, 10.85]], "Sn": [[4.13, 5.73, 1.5], [7.78, 6.81, 5.07], [8.39, 10.32, 4.05], [2.18, 10.15, 6.33], [3.61, 1.22, 0.85]]}}, "density": {"method": "The volume that VASP's r²SCAN+rVV10 gave after the learned potential's quench.", "known_error": "It was 4% from the measured density (root mean square) in 45 oxide glasses and dense films.", "g_per_cm3": 5.85}, "thermal_conductivity": {"method": "Calculated by the harmonic theory of Allen and Feldman, in r²SCAN+rVV10 without spin, by our plane-wave PAW DFT code. That relaxed the cell's atoms again at its volume, to 0.003 eV/Å, and found its force constants by perturbation theory, at 500 eV and Γ. They were interpolated to 4×4×4 wavevectors, with the long-ranged forces of the Born charges. A mode's diffusivity sums its couplings to the others by the heat flux, and we gave that sum's delta function a Gaussian's standard deviation of 1.1 meV, which is four spacings of the lower half of the modes. The modes have Bose–Einstein statistics, and the structure is frozen at every temperature. Anharmonicity, the long free paths of sound waves, any electrons' heat and a film's interfaces are left out.", "known_error": "It usually reads low, and it failed its check on films. For about 55 bulk oxide glasses at room temperature, it gave a median 0.8 of the measured value, and 0.65 to 1.1 for eight in ten. About a quarter of those were measured as diffusivities, which we multiplied by our own heat capacities. For 19 oxide and nitride films the median was 0.8 too, but that range was 0.5 to 1.6, and it predicted the changes between one laboratory's films no better than assuming none. In–Zn and In–Ga–Zn oxides read 0.45 to 0.75, and no oxide of Hf or Zr could be checked. Other temperatures are nearly unchecked, and the cold values can be much lower still, as Si₃N₄'s was at 100 K.", "cautions": ["Some of these results are doubtful; see the notes after them."], "at_300_k_w_per_m_k": 0.754, "along_x_y_and_z_at_300_k_w_per_m_k": [0.74, 0.75, 0.772], "by_temperature_w_per_m_k": {"100 K": 0.431, "150 K": 0.563, "200 K": 0.651, "250 K": 0.711, "300 K": 0.754, "400 K": 0.806, "500 K": 0.835, "600 K": 0.853}, "notes_on_the_results": {"cautions": ["In this cell, some interpolated modes away from Γ are imaginary, and are left out."]}}, "dielectric_response": {"method": "Perturbation theory in r²SCAN+rVV10 by our DFT code, on a shifted 2×2×2 mesh, with the ions' part from the harmonic modes at Γ. One soft mode can dominate that part in a cell.", "known_error": "These weren't themselves checked against measurements. In 356 oxide cells both constants were a median 2% above those of a method in VASP, whose static constant erred by about 25% against measured oxides. That one was 1.6 to 1.8 times too high for five of nine films with much La or Zr, and only 0.4 to 0.6 of the four highest measured constants, those of Nb₂O₅, SrTa₂O₆, LaLuO₃ and a bismuth borate.", "electronic_dielectric_constant": 3.9, "static_dielectric_constant": 14.8, "mean_born_charges_e": {"Ga": 2.98, "Ge": 3.56, "In": 3.29, "O": -2.01, "Sn": 4.0}}, "run_times": ["r²SCAN+rVV10 relaxation, perturbation theory with a field and Allen–Feldman sums in our DFT code (103 atoms): 761 s on 16 vCPUs (AMD EPYC)."]}